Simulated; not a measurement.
{"formula": "Zr3Al3C5", "space_group": "P6_3/mmc", "property": "plasma frequency and Fermi velocity", "method": {"name": "r²SCAN", "program": "The DFT code and BoltzTraP2 26.3.1", "known_error": "In our tests on 28 metals, its plasma frequencies missed the measured ones by 13% in the median and were mostly too high, most of all in the magnets Fe and FeSn, at 1.7 and 2.6 times the measured."}, "notes": ["BoltzTraP2 interpolated the bands from 1084 irreducible k-points. The sums over the Fermi surface are at 300 K, without spin–orbit coupling. The plasma frequency is Drude's, unscreened. All electrons are taken to have one mean free path λ, which isn't calculated. Correlations that make electrons heavier are left out."], "values": {"plasma_frequency_eV": 3.45, "rms_fermi_velocity_1e5_m_per_s": 8.08, "resistivity_times_mean_free_path_1e-16_ohm_m2": 33.4, "lowest_plasma_frequency_eV": 0.47, "highest_plasma_frequency_eV": 4.22, "resistivity_times_mean_free_path_along_best_axis_1e-16_ohm_m2": 22.4, "resistivity_times_mean_free_path_along_worst_axis_1e-16_ohm_m2": null}, "structure": {"cell": {"a": 3.348, "c": 27.636}, "sites": [["Zr", "2a", 0, 0, 0], ["Zr", "4f", "1/3", "2/3", 0.5955], ["Al", "2b", 0, 0, 0.25], ["Al", "4f", "1/3", "2/3", 0.1774], ["C", "2c", "1/3", "2/3", 0.25], ["C", "4e", 0, 0, 0.1525], ["C", "4f", "1/3", "2/3", 0.0502]], "relaxed_in": "r²SCAN", "starting_structure": "a calculated one from the Materials Project"}, "ground_state": {"method": "r²SCAN", "program": "dft", "energy_above_hull_meV_per_atom": 0, "magnetic_order": "none"}, "notes_on_the_results": {"notes": ["The plasma frequency is 4.22 eV in the ab plane and 0.47 along c, with a root mean square of 3.45.", "The resistivity times λ is 22.4 × 10⁻¹⁶ Ω m² in the ab plane and 1800 along c, with a harmonic mean of 33.4. A product of over 999 isn't given as a value, since it is only rough, and the k-mesh's noise can make it far too low."]}, "run_times": {"this_property": ["r²SCAN single point with band energies, 9 runs (22 atoms, 288 k-points): from 13 s (bands at 88 k-points) to 77 s (bands at 1,084 k-points) on 16 vCPUs, summing to 4.9 min.", "BoltzTraP2, band interpolation and Boltzmann transport, 5 runs (22 atoms, 3 bands): from 3 s (88 irreducible k-points) to 14 s (1,084 irreducible k-points) on 4 vCPUs (AMD EPYC), summing to 28 s.", "Together these used 81 vCPU-minutes."]}}